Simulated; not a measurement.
{"formula": "C7H5AgN2", "space_group": "P2_1/c", "property": "orbital make-up of the electronic states", "method": {"name": "r²SCAN+rVV10, with Löwdin's projections of the states", "program": "our DFT code", "known_error": "In our tests on 61 crystals, our DFT code and VASP agreed within 0.05 eV on a centre and 1 point on a share nine times in ten, but another choice of orbitals often changes a share by 10 to 60% of itself, and typically moves a centre by 0.1 eV, or by 0.3 for an early metal's d and 0.7 for a metal's p."}, "notes": ["Our DFT code projects the states on free atoms' orbitals, made orthogonal by Löwdin's method, and our own script averages over energy, so counts and shares are approximate.", "A shell's centre is the mean energy of the middle 80% of its filled states, over all its element's atoms, and its marks are the means around their 10% and 90% points. Its count includes its share of the bonds, so a formally empty shell has one too.", "Energies are from the valence-band top, and states are counted down to −12 eV. A shell may have gaps between its marks, so its centre is a mean and needn't be a level. Weight in a distant band can pull a mark far out, and the centre too.", "The shares of the highest filled and the lowest empty state are means over any states that are degenerate with them. Those within 0.3 eV can differ, since a flatter band nearby can outweigh that state.", "The rest of the states lies in shells that aren't named, such as most elements' outer s, or in no orbital, as between the atoms. Most metals' empty p shells aren't projected on, so their neighbours' counts and shares take in part of that weight.", "The remaining notes are on the crystal's structure and ground state.", "The gap in r²SCAN+rVV10 is typically 20 to 30% too narrow, by our tests."], "caution": "Some of these results are doubtful; see the notes after them.", "structure": {"cell": {"a": 4.359, "b": 12.323, "c": 11.446, "beta": 105.09}, "sites": [["Ag", "4e", 0.1032, 0.2358, 0.0921], ["C", "4e", 0.0567, 0.014, 0.3374], ["C", "4e", 0.1092, 0.0358, 0.8755], ["C", "4e", 0.1212, 0.6168, 0.6492], ["C", "4e", 0.1375, 0.5297, 0.2804], ["C", "4e", 0.2879, 0.5664, 0.8625], ["C", "4e", 0.3209, 0.6312, 0.7666], ["C", "4e", 0.4415, 0.7507, 0.1475], ["N", "4e", 0.2013, 0.694, 0.575], ["N", "4e", 0.4755, 0.2158, 0.7373], ["H", "4e", 0.0212, 0.0651, 0.4102], ["H", "4e", 0.2606, 0.025, 0.9662], ["H", "4e", 0.3187, 0.5923, 0.2964], ["H", "4e", 0.4415, 0.578, 0.9528], ["H", "4e", 0.4399, 0.1838, 0.3835]], "relaxed_in": "r²SCAN+rVV10", "starting_structure": "a measured one from the Crystallography Open Database"}, "values": {"filled_shells": {"Ag 4d": {"electrons_per_atom": 9.8, "centre_eV": -2.57, "lower_mark_eV": -4.2, "upper_mark_eV": -1.3}, "C 2p": {"electrons_per_atom": 2.8, "centre_eV": -5.21, "lower_mark_eV": -9.9, "upper_mark_eV": -1.0}, "N 2p": {"electrons_per_atom": 3.7, "centre_eV": -4.84, "lower_mark_eV": -9.4, "upper_mark_eV": -1.0}, "H 1s": {"electrons_per_atom": 0.7, "centre_eV": -6.49, "lower_mark_eV": -10.7, "upper_mark_eV": -3.7}}, "shares_within_0.3_eV_of_the_valence_band_top_percent": {"C 2p": 58, "Ag 4d": 18, "N 2p": 17, "the rest": 7}, "shares_within_0.3_eV_of_the_conduction_band_bottom_percent": {"C 2p": 85, "N 2p": 6, "the rest": 8}, "shares_of_the_highest_filled_state_percent": {"C 2p": 53, "N 2p": 21, "Ag 4d": 19, "the rest": 7}, "shares_of_the_lowest_empty_state_percent": {"C 2p": 85, "N 2p": 6, "the rest": 8}}, "ground_state": {"method": "r²SCAN+rVV10", "program": "our DFT code", "energy_above_hull_meV_per_atom": 209, "magnetic_order": "none"}, "notes_on_the_results": {"notes": ["What a shell has below the lowest energy that is counted, as in the 2s bands of N, O and F, is left out, so its count can be short. That limit may run through a band here, so the marks and centres of H 1s may depend on it."]}, "run_times": {"this_property": ["Our DFT code, r²SCAN+rVV10 single point with density of states (60 atoms, 54 k-points, 325-point k-mesh for the density of states): 1.7 min on 16 vCPUs (AMD EPYC)."]}}